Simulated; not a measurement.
{"material": "amorphous Zr₀.₇Y₀.₃O₁.₈₅ on Ge", "family": "amorphous insulators on silicon, germanium and other cubic channels", "design": {"channel": "Ge", "host": "Zr", "guest": "Y", "share": 0.3, "nitrogen": 0}, "what": "one periodic stack of amorphous Zr₀.₇Y₀.₃O₁.₈₅ and Ge(001), with two interfaces", "formula": "Y12Zr28Ge88O90", "method": "A stack is periodic, with two abrupt interfaces on Ge(001), and has no native oxide, interlayer, hydrogen or fixed charge. The insulator has just enough extra anions to take the electrons of the faces' cut bonds. The insulator was melted and quenched between the faces by the learned potential PET-MAD, with every mass set to 25 u, under restraints that keep the channel whole, its back bonds free of anions, the anions apart and the film unpolarised. Then r²SCAN relaxed it for up to about eight steps at one k-point, with the channel's inner planes held, and lined up the two sides by the potentials at their atoms. The insulator's edges are medians over 6 cells of the glass alone, which PET-MAD quenched and r²SCAN relaxed. They are from PBE0 with 1/ε∞ of exact exchange, in one snapshot of PET-MAD's zero-point and 300 K vibrations. The channel's edges are HSE06's at r²SCAN's lattice, with the valence edge raised as spin–orbit coupling raises r²SCAN's. The code is our DFT code, but for the channel's lattice and spin–orbit shift and the glass's ε∞, which are VASP's.", "check_against_measurements": {"summary": "This method failed its check, against internal photoemission from one group on 12 channels and photoemission from seven groups on silicon. Between channels, a change in the insulator's conduction edge over the channel's valence edge was 0.68 eV off (root mean square), where 0.5 was allowed and predicting no change gives 0.70. A change of insulator was 0.69 eV off for electrons, against 0.64, and 0.87 for holes, against 0.92. Without silica, both were about twice as far off as predicting no change. Against internal photoemission, the conduction edges of insulators other than silica lay 0.5 eV too low on silicon, on average, and 0.5 eV too high on germanium. Barriers for holes were 0.7 eV too high on average, and Al₂O₃'s and HfO₂'s on silicon 0.9 to 2.3 eV too high. Nine of the alloy channels weren't compared, SiGe among them. The channel's gap, which the barrier for electrons subtracts, is unchecked, as are the density, the permittivity and the bonds.", "properties": {}}, "caveats": ["The potential feels no long-range field, and it sets where the ions near the interface end up, and so the interface's dipole. Melting eight pairs again in r²SCAN moved their mean barriers by up to 0.7 eV, and the standard errors leave that out.", "A stack has a gap if r²SCAN gives it over 0.3 eV at its one k-point. The others are averaged in, and the mean is unsound if they are the majority.", "By our own rule, a cell is partly crystallised if its cations' strongest Bragg peak is over half a perfect crystal's. Glassy ones have 0.15 to 0.4 of it, and some lie between.", "The hybrid's gaps of these glasses can miss those of real films by about 2 eV either way. Silica's is 9.9 eV against a measured 8.9 (Afanas'ev and Stesmans, 2000)."], "this_stack": {"electron_barrier_ev": 2.485, "hole_barrier_ev": 2.675, "r2scan_gap_at_one_k_point_ev": 0.595}, "mean_of_all_stacks": {"electron_barrier_ev": 2.369, "hole_barrier_ev": 2.79, "percent_with_a_gap": 100.0}, "partly_crystallised": false, "strongest_bragg_peak_of_the_cations": 0.282, "mean_atom_of_the_channel_faces": {"bonds_to_insulator_anions": 2.062, "bonds_to_insulator_cations": 0.0, "bonds_along_the_face": 0.0, "share_with_under_four_bonds": 0.062}, "largest_force_left_ev_angstrom": 0.042, "quench_ps": 13.8, "structure_from_learned_potential": {"lattice_angstrom": [[11.361, 0.0, 0.0], [0.0, 11.361, 0.0], [0.0, 0.0, 31.111]], "sites_fractional": [["Ge", 0.9788, 0.9855, 0.4543], ["Ge", 0.2767, 0.264, 0.4667], ["Ge", 0.0127, 0.5109, 0.4717], ["Ge", 0.2333, 0.7305, 0.4698], ["Ge", 0.5483, 0.0246, 0.4587], ["Ge", 0.7529, 0.24, 0.4509], ["Ge", 0.4891, 0.4731, 0.456], ["Ge", 0.7782, 0.7714, 0.4486], ["Ge", 0.1284, 0.377, 0.4187], ["Ge", 0.3827, 0.1227, 0.4174], ["Ge", 0.1324, 0.8714, 0.4165], ["Ge", 0.3731, 0.6268, 0.4169], ["Ge", 0.6312, 0.3759, 0.4083], ["Ge", 0.8797, 0.1214, 0.4049], ["Ge", 0.6332, 0.8814, 0.4075], ["Ge", 0.8927, 0.6182, 0.4122], ["Ge", 0.0089, 0.2558, 0.3671], ["Ge", 0.2542, 0.001, 0.3697], ["Ge", 0.0067, 0.7528, 0.3667], ["Ge", 0.2504, 0.5005, 0.3686], ["Ge", 0.4996, 0.2475, 0.3665], ["Ge", 0.7518, 0.0025, 0.3615], ["Ge", 0.4986, 0.7502, 0.3681], ["Ge", 0.7557, 0.5063, 0.3659], ["Ge", 0.125, 0.125, 0.3195], ["Ge", 0.375, 0.375, 0.3195], ["Ge", 0.125, 0.625, 0.3195], ["Ge", 0.375, 0.875, 0.3195], ["Ge", 0.625, 0.125, 0.3195], ["Ge", 0.875, 0.375, 0.3195], ["Ge", 0.625, 0.625, 0.3195], ["Ge", 0.875, 0.875, 0.3195], ["Ge", 0.0, 0.0, 0.2739], ["Ge", 0.25, 0.25, 0.2739], ["Ge", 0.0, 0.5, 0.2739], ["Ge", 0.25, 0.75, 0.2739], ["Ge", 0.5, 0.0, 0.2739], ["Ge", 0.75, 0.25, 0.2739], ["Ge", 0.5, 0.5, 0.2739], ["Ge", 0.75, 0.75, 0.2739], ["Ge", 0.125, 0.375, 0.2282], ["Ge", 0.375, 0.125, 0.2282], ["Ge", 0.125, 0.875, 0.2282], ["Ge", 0.375, 0.625, 0.2282], ["Ge", 0.625, 0.375, 0.2282], ["Ge", 0.875, 0.125, 0.2282], ["Ge", 0.625, 0.875, 0.2282], ["Ge", 0.875, 0.625, 0.2282], ["Ge", 0.0, 0.25, 0.1826], ["Ge", 0.25, 0.0, 0.1826], ["Ge", 0.0, 0.75, 0.1826], ["Ge", 0.25, 0.5, 0.1826], ["Ge", 0.5, 0.25, 0.1826], ["Ge", 0.75, 0.0, 0.1826], ["Ge", 0.5, 0.75, 0.1826], ["Ge", 0.75, 0.5, 0.1826], ["Ge", 0.125, 0.125, 0.1369], ["Ge", 0.375, 0.375, 0.1369], ["Ge", 0.125, 0.625, 0.1369], ["Ge", 0.375, 0.875, 0.1369], ["Ge", 0.625, 0.125, 0.1369], ["Ge", 0.875, 0.375, 0.1369], ["Ge", 0.625, 0.625, 0.1369], ["Ge", 0.875, 0.875, 0.1369], ["Ge", 0.9928, 0.0095, 0.0928], ["Ge", 0.2456, 0.2538, 0.093], ["Ge", 0.006, 0.4959, 0.0914], ["Ge", 0.2466, 0.7563, 0.0874], ["Ge", 0.4944, 0.0046, 0.0918], ["Ge", 0.7446, 0.2558, 0.0889], ["Ge", 0.4988, 0.5049, 0.087], ["Ge", 0.7557, 0.7454, 0.0911], ["Ge", 0.1115, 0.3572, 0.0454], ["Ge", 0.3649, 0.1306, 0.0475], ["Ge", 0.1179, 0.9015, 0.0447], ["Ge", 0.3663, 0.6239, 0.0387], ["Ge", 0.6321, 0.3838, 0.0381], ["Ge", 0.8724, 0.1303, 0.0455], ["Ge", 0.6261, 0.8787, 0.0521], ["Ge", 0.8917, 0.6235, 0.0447], ["Ge", 0.9821, 0.2357, 0.9884], ["Ge", 0.2158, 0.0534, 0.9966], ["Ge", 0.0164, 0.7605, 0.9984], ["Ge", 0.2468, 0.4652, 0.997], ["Ge", 0.474, 0.2674, 0.0022], ["Ge", 0.7615, 0.9822, 0.005], ["Ge", 0.5209, 0.7535, 0.003], ["Ge", 0.7969, 0.4827, 0.9915], ["O", 0.6378, 0.5804, 0.639], ["O", 0.6236, 0.5379, 0.8421], ["O", 0.3892, 0.3724, 0.4822], ["Zr", 0.6053, 0.8659, 0.7382], ["O", 0.0061, 0.974, 0.7492], ["O", 0.5221, 0.1638, 0.694], ["O", 0.2484, 0.8903, 0.6229], ["O", 0.442, 0.732, 0.8328], ["Zr", 0.3848, 0.1365, 0.73], ["O", 0.1342, 0.405, 0.7962], ["O", 0.4959, 0.1938, 0.9519], ["O", 0.7618, 0.9171, 0.6411], ["Y", 0.5105, 0.016, 0.9239], ["O", 0.8445, 0.8487, 0.9913], ["Zr", 0.2872, 0.8057, 0.9436], ["O", 0.2826, 0.78, 0.5198], ["O", 0.685, 0.779, 0.5779], ["O", 0.3684, 0.3717, 0.9754], ["O", 0.5364, 0.913, 0.6801], ["O", 0.312, 0.2422, 0.8746], ["O", 0.4149, 0.9604, 0.7478], ["O", 0.939, 0.4423, 0.8723], ["O", 0.8199, 0.2691, 0.5898], ["O", 0.3641, 0.6654, 0.9199], ["O", 0.5476, 0.2814, 0.8572], ["Zr", 0.8322, 0.0765, 0.8984], ["O", 0.4704, 0.8971, 0.5854], ["Zr", 0.9824, 0.5204, 0.6727], ["O", 0.2506, 0.2747, 0.7136], ["O", 0.2859, 0.042, 0.685], ["O", 0.6799, 0.5164, 0.7491], ["Zr", 0.8188, 0.6481, 0.7496], ["O", 0.1264, 0.1707, 0.9772], ["O", 0.7682, 0.2201, 0.8699], ["O", 0.5452, 0.9639, 0.5095], ["O", 0.6875, 0.7422, 0.7846], ["O", 0.0134, 0.0708, 0.4987], ["Zr", 0.9013, 0.1564, 0.5401], ["Zr", 0.7409, 0.7304, 0.6377], ["O", 0.6625, 0.7544, 0.893], ["Y", 0.283, 0.6332, 0.8543], ["O", 0.4692, 0.6447, 0.5713], ["O", 0.5631, 0.5105, 0.5022], ["Y", 0.7276, 0.8609, 0.8392], ["O", 0.0223, 0.1621, 0.5885], ["O", 0.6476, 0.0252, 0.8761], ["O", 0.9027, 0.6636, 0.6458], ["Zr", 0.4036, 0.8987, 0.8118], ["O", 0.0418, 0.1575, 0.8074], ["Y", 0.7314, 0.4044, 0.8765], ["O", 0.81, 0.557, 0.9375], ["O", 0.2232, 0.9204, 0.8069], ["Zr", 0.0277, 0.5369, 0.8192], ["O", 0.8374, 0.2755, 0.4957], ["Y", 0.3828, 0.3271, 0.8134], ["O", 0.3791, 0.7104, 0.6481], ["O", 0.5424, 0.3913, 0.5996], ["Zr", 0.7798, 0.7478, 0.9399], ["Zr", 0.7178, 0.4102, 0.6062], ["O", 0.8493, 0.8777, 0.8991], ["O", 0.4632, 0.8546, 0.9634], ["Zr", 0.6344, 0.1449, 0.8226], ["O", 0.9877, 0.8153, 0.8229], ["Zr", 0.9305, 0.2254, 0.6419], ["O", 0.9632, 0.7486, 0.732], ["Zr", 0.2416, 0.381, 0.6581], ["O", 0.8318, 0.4113, 0.6587], ["Y", 0.299, 0.6095, 0.7293], ["O", 0.8742, 0.6034, 0.8087], ["O", 0.7055, 0.0161, 0.9535], ["Zr", 0.8967, 0.099, 0.775], ["Zr", 0.1194, 0.262, 0.7616], ["O", 0.3961, 0.9974, 0.8637], ["Y", 0.9024, 0.9129, 0.6922], ["O", 0.9174, 0.4986, 0.7313], ["O", 0.2315, 0.796, 0.7222], ["O", 0.2798, 0.9933, 0.9497], ["O", 0.8779, 0.8746, 0.472], ["O", 0.259, 0.2227, 0.5199], ["Zr", 0.3529, 0.7862, 0.5816], ["O", 0.3848, 0.4724, 0.8722], ["O", 0.3837, 0.4782, 0.6839], ["Zr", 0.3502, 0.8757, 0.6822], ["O", 0.5886, 0.4322, 0.9238], ["O", 0.0558, 0.3594, 0.6495], ["Zr", 0.4381, 0.3335, 0.9077], ["O", 0.2795, 0.2362, 0.6197], ["O", 0.1726, 0.7336, 0.9833], ["O", 0.9555, 0.2459, 0.734], ["O", 0.3993, 0.5111, 0.7824], ["O", 0.1293, 0.6182, 0.4815], ["Zr", 0.0038, 0.5254, 0.9232], ["Y", 0.1744, 0.0709, 0.6265], ["Zr", 0.5554, 0.5995, 0.7861], ["O", 0.7739, 0.1918, 0.6757], ["O", 0.2025, 0.8143, 0.8883], ["O", 0.2666, 0.178, 0.7879], ["O", 0.7911, 0.0307, 0.5468], ["Y", 0.3755, 0.3162, 0.5661], ["O", 0.3106, 0.4632, 0.6032], ["Y", 0.7793, 0.3449, 0.7263], ["O", 0.7502, 0.2187, 0.7799], ["Zr", 0.6473, 0.067, 0.6643], ["O", 0.1611, 0.6504, 0.7914], ["O", 0.975, 0.7171, 0.9404], ["Zr", 0.0995, 0.8267, 0.7696], ["Zr", 0.4588, 0.5507, 0.6302], ["O", 0.7593, 0.529, 0.5646], ["O", 0.4966, 0.1943, 0.782], ["O", 0.9278, 0.3938, 0.9732], ["O", 0.8224, 0.0289, 0.827], ["Zr", 0.6384, 0.9553, 0.5653], ["O", 0.9055, 0.1711, 0.9449], ["O", 0.0044, 0.0684, 0.6633], ["Zr", 0.6333, 0.6322, 0.5405], ["O", 0.4779, 0.7262, 0.7429], ["O", 0.5871, 0.9525, 0.7998], ["Y", 0.2018, 0.0894, 0.8506], ["O", 0.1534, 0.5333, 0.6888], ["O", 0.1581, 0.4859, 0.9509], ["Y", 0.5383, 0.6089, 0.9017], ["O", 0.6944, 0.7213, 0.4915], ["O", 0.63, 0.6762, 0.9728], ["O", 0.032, 0.0188, 0.8846], ["O", 0.6048, 0.0904, 0.6048], ["O", 0.6333, 0.1527, 0.4702], ["O", 0.7547, 0.9861, 0.7306], ["O", 0.7288, 0.755, 0.7035], ["Zr", 0.0259, 0.8467, 0.8818], ["O", 0.093, 0.6065, 0.874]]}, "structure_after_r2scan": {"lattice_angstrom": [[11.361, 0.0, 0.0], [0.0, 11.361, 0.0], [0.0, 0.0, 31.111]], "sites_fractional": [["Ge", 0.9754, 0.9828, 0.4543], ["Ge", 0.2701, 0.2632, 0.4634], ["Ge", 0.0145, 0.5145, 0.4774], ["Ge", 0.2348, 0.7333, 0.4673], ["Ge", 0.5488, 0.0181, 0.4606], ["Ge", 0.7485, 0.238, 0.4509], ["Ge", 0.4856, 0.4738, 0.4517], ["Ge", 0.7779, 0.7653, 0.4489], ["Ge", 0.1175, 0.3801, 0.4168], ["Ge", 0.3814, 0.1177, 0.4159], ["Ge", 0.1301, 0.8722, 0.4157], ["Ge", 0.3713, 0.6278, 0.4148], ["Ge", 0.6324, 0.3756, 0.4074], ["Ge", 0.8768, 0.1203, 0.4054], ["Ge", 0.6312, 0.8766, 0.4072], ["Ge", 0.8954, 0.6102, 0.4119], ["Ge", 0.0057, 0.2537, 0.3662], ["Ge", 0.2521, 0.9993, 0.3682], ["Ge", 0.0042, 0.7501, 0.3671], ["Ge", 0.2468, 0.4986, 0.3684], ["Ge", 0.4995, 0.2463, 0.3668], ["Ge", 0.7497, 0.0007, 0.3623], ["Ge", 0.4972, 0.749, 0.3667], ["Ge", 0.7558, 0.5058, 0.365], ["Ge", 0.125, 0.125, 0.3195], ["Ge", 0.375, 0.375, 0.3195], ["Ge", 0.125, 0.625, 0.3195], ["Ge", 0.375, 0.875, 0.3195], ["Ge", 0.625, 0.125, 0.3195], ["Ge", 0.875, 0.375, 0.3195], ["Ge", 0.625, 0.625, 0.3195], ["Ge", 0.875, 0.875, 0.3195], ["Ge", 0.0, 0.0, 0.2739], ["Ge", 0.25, 0.25, 0.2739], ["Ge", 0.0, 0.5, 0.2739], ["Ge", 0.25, 0.75, 0.2739], ["Ge", 0.5, 0.0, 0.2739], ["Ge", 0.75, 0.25, 0.2739], ["Ge", 0.5, 0.5, 0.2739], ["Ge", 0.75, 0.75, 0.2739], ["Ge", 0.125, 0.375, 0.2282], ["Ge", 0.375, 0.125, 0.2282], ["Ge", 0.125, 0.875, 0.2282], ["Ge", 0.375, 0.625, 0.2282], ["Ge", 0.625, 0.375, 0.2282], ["Ge", 0.875, 0.125, 0.2282], ["Ge", 0.625, 0.875, 0.2282], ["Ge", 0.875, 0.625, 0.2282], ["Ge", 0.0, 0.25, 0.1826], ["Ge", 0.25, 0.0, 0.1826], ["Ge", 0.0, 0.75, 0.1826], ["Ge", 0.25, 0.5, 0.1826], ["Ge", 0.5, 0.25, 0.1826], ["Ge", 0.75, 0.0, 0.1826], ["Ge", 0.5, 0.75, 0.1826], ["Ge", 0.75, 0.5, 0.1826], ["Ge", 0.125, 0.125, 0.1369], ["Ge", 0.375, 0.375, 0.1369], ["Ge", 0.125, 0.625, 0.1369], ["Ge", 0.375, 0.875, 0.1369], ["Ge", 0.625, 0.125, 0.1369], ["Ge", 0.875, 0.375, 0.1369], ["Ge", 0.625, 0.625, 0.1369], ["Ge", 0.875, 0.875, 0.1369], ["Ge", 0.9939, 0.0078, 0.0932], ["Ge", 0.244, 0.2541, 0.093], ["Ge", 0.0058, 0.4948, 0.0913], ["Ge", 0.2465, 0.7547, 0.0876], ["Ge", 0.4949, 0.0033, 0.0925], ["Ge", 0.744, 0.2541, 0.0895], ["Ge", 0.498, 0.505, 0.0871], ["Ge", 0.7548, 0.7449, 0.0914], ["Ge", 0.107, 0.3533, 0.0446], ["Ge", 0.3618, 0.1261, 0.0482], ["Ge", 0.1162, 0.8956, 0.0451], ["Ge", 0.3624, 0.6211, 0.038], ["Ge", 0.6272, 0.379, 0.0381], ["Ge", 0.8685, 0.1249, 0.0462], ["Ge", 0.6223, 0.8747, 0.0518], ["Ge", 0.8874, 0.6206, 0.0449], ["Ge", 0.978, 0.2255, 0.9897], ["Ge", 0.2137, 0.0463, 0.9976], ["Ge", 0.0074, 0.7567, 0.9992], ["Ge", 0.2404, 0.4626, 0.9971], ["Ge", 0.4676, 0.264, 0.0033], ["Ge", 0.7586, 0.9764, 0.0053], ["Ge", 0.5151, 0.7502, 0.0034], ["Ge", 0.7943, 0.4768, 0.994], ["O", 0.6226, 0.5698, 0.6388], ["O", 0.607, 0.5228, 0.8408], ["O", 0.3814, 0.3718, 0.4716], ["Zr", 0.5854, 0.8563, 0.7382], ["O", 0.9837, 0.9668, 0.751], ["O", 0.4987, 0.158, 0.6945], ["O", 0.24, 0.886, 0.6222], ["O", 0.4274, 0.721, 0.8324], ["Zr", 0.3659, 0.1243, 0.7321], ["O", 0.1141, 0.4062, 0.7964], ["O", 0.4905, 0.1887, 0.9534], ["O", 0.7399, 0.9091, 0.6384], ["Y", 0.5002, 0.0113, 0.9246], ["O", 0.8452, 0.8469, 0.9898], ["Zr", 0.2799, 0.7999, 0.944], ["O", 0.2826, 0.7822, 0.5175], ["O", 0.677, 0.7658, 0.5769], ["O", 0.3618, 0.3667, 0.9763], ["O", 0.5157, 0.9051, 0.68], ["O", 0.3045, 0.2327, 0.8758], ["O", 0.402, 0.9479, 0.7488], ["O", 0.9254, 0.44, 0.8728], ["O", 0.8062, 0.2593, 0.5899], ["O", 0.3566, 0.6593, 0.9205], ["O", 0.5393, 0.2679, 0.8584], ["Zr", 0.8242, 0.0658, 0.8996], ["O", 0.4669, 0.8894, 0.585], ["Zr", 0.9682, 0.5089, 0.6716], ["O", 0.2353, 0.2675, 0.7141], ["O", 0.2643, 0.0293, 0.6884], ["O", 0.6634, 0.5061, 0.7481], ["Zr", 0.802, 0.6387, 0.7482], ["O", 0.1225, 0.1605, 0.9777], ["O", 0.7603, 0.208, 0.8706], ["O", 0.551, 0.9562, 0.5108], ["O", 0.6707, 0.7323, 0.7836], ["O", 0.0076, 0.0671, 0.4991], ["Zr", 0.8938, 0.151, 0.5403], ["Zr", 0.7254, 0.7188, 0.6372], ["O", 0.6629, 0.734, 0.8914], ["Y", 0.2707, 0.6223, 0.8562], ["O", 0.4579, 0.6375, 0.5708], ["O", 0.5496, 0.5049, 0.5005], ["Y", 0.7184, 0.8492, 0.8389], ["O", 0.0101, 0.1531, 0.5901], ["O", 0.6375, 0.0121, 0.8769], ["O", 0.8861, 0.6518, 0.6457], ["Zr", 0.3897, 0.889, 0.813], ["O", 0.0338, 0.1559, 0.8096], ["Y", 0.7192, 0.3921, 0.8754], ["O", 0.8017, 0.5484, 0.9402], ["O", 0.209, 0.9161, 0.8066], ["Zr", 0.0117, 0.5388, 0.8199], ["O", 0.831, 0.2718, 0.4963], ["Y", 0.3796, 0.3171, 0.8149], ["O", 0.3645, 0.7026, 0.6462], ["O", 0.5278, 0.3807, 0.6], ["Zr", 0.7724, 0.7384, 0.9406], ["Zr", 0.7027, 0.3993, 0.6061], ["O", 0.8401, 0.8687, 0.8991], ["O", 0.4582, 0.8481, 0.9628], ["Zr", 0.6242, 0.1302, 0.8232], ["O", 0.9772, 0.7988, 0.8241], ["Zr", 0.9132, 0.2161, 0.6423], ["O", 0.9449, 0.7443, 0.733], ["Zr", 0.2273, 0.3725, 0.6588], ["O", 0.818, 0.3996, 0.6584], ["Y", 0.2829, 0.5984, 0.731], ["O", 0.8547, 0.5942, 0.8075], ["O", 0.7001, 0.0104, 0.9542], ["Zr", 0.8921, 0.0992, 0.7786], ["Zr", 0.1085, 0.2627, 0.7625], ["O", 0.3844, 0.9879, 0.8648], ["Y", 0.877, 0.9071, 0.6935], ["O", 0.9009, 0.4911, 0.7299], ["O", 0.2138, 0.7846, 0.7222], ["O", 0.2775, 0.9878, 0.9503], ["O", 0.8764, 0.8697, 0.4711], ["O", 0.2578, 0.2265, 0.5172], ["Zr", 0.3457, 0.783, 0.5803], ["O", 0.3751, 0.4634, 0.8737], ["O", 0.3685, 0.4716, 0.6835], ["Zr", 0.3337, 0.8638, 0.6822], ["O", 0.5803, 0.4235, 0.9235], ["O", 0.042, 0.3479, 0.6494], ["Zr", 0.4284, 0.3244, 0.9093], ["O", 0.2648, 0.2224, 0.622], ["O", 0.1614, 0.7286, 0.982], ["O", 0.9449, 0.2405, 0.7356], ["O", 0.3855, 0.4982, 0.7827], ["O", 0.1301, 0.6224, 0.4785], ["Zr", 0.9932, 0.5169, 0.9245], ["Y", 0.1562, 0.0601, 0.6296], ["Zr", 0.5405, 0.5896, 0.7855], ["O", 0.7561, 0.1847, 0.6768], ["O", 0.195, 0.8074, 0.8888], ["O", 0.2553, 0.1764, 0.789], ["O", 0.7844, 0.0247, 0.5463], ["Y", 0.3645, 0.2964, 0.57], ["O", 0.2974, 0.4492, 0.6033], ["Y", 0.7646, 0.3363, 0.7269], ["O", 0.7385, 0.2109, 0.781], ["Zr", 0.6261, 0.0615, 0.6669], ["O", 0.1499, 0.6465, 0.7923], ["O", 0.965, 0.708, 0.9409], ["Zr", 0.085, 0.8193, 0.7696], ["Zr", 0.443, 0.5423, 0.6293], ["O", 0.743, 0.5162, 0.5638], ["O", 0.4852, 0.1771, 0.7834], ["O", 0.9184, 0.3846, 0.9744], ["O", 0.8098, 0.0182, 0.827], ["Zr", 0.6383, 0.9477, 0.5698], ["O", 0.9024, 0.1613, 0.9454], ["O", 0.9814, 0.0571, 0.6642], ["Zr", 0.6222, 0.6233, 0.539], ["O", 0.4595, 0.7124, 0.7415], ["O", 0.5725, 0.9388, 0.8013], ["Y", 0.1921, 0.0817, 0.8518], ["O", 0.1382, 0.5215, 0.6894], ["O", 0.151, 0.479, 0.9508], ["Y", 0.529, 0.5988, 0.9013], ["O", 0.694, 0.7085, 0.4904], ["O", 0.6238, 0.6726, 0.9733], ["O", 0.0229, 0.0074, 0.8844], ["O", 0.5931, 0.0866, 0.6061], ["O", 0.6277, 0.1504, 0.4682], ["O", 0.7212, 0.9788, 0.7269], ["O", 0.7134, 0.7485, 0.7025], ["Zr", 0.017, 0.8347, 0.8827], ["O", 0.08, 0.6026, 0.8754]]}, "definitions": "The barrier for holes is the channel's valence edge less the insulator's, and that for electrons is the insulator's conduction edge less the channel's. By our own rule, the glass's valence edge passes over one filled level for every 20 anions, which in oxides usually puts it 0.2 to 0.7 eV under the highest, and with nitrogen can put it further. Its conduction edge passes over up to as many empty levels that are spread over fewer than ten atoms.", "run_times": ["r²SCAN and HSE06 on the channel's crystal in our DFT code (8 atoms): 44 s on 16 vCPUs (Intel Xeon).", "melt, quench and vibrations of the glass with PET-MAD, 6 runs (97 atoms): 1,928 to 1,986 s each on 4 vCPUs (AMD EPYC).", "r²SCAN relaxation of the glass in our DFT code, 6 runs (97 atoms): 87 to 364 s each on 16 vCPUs (AMD EPYC, Intel Xeon).", "levels of the glass in our DFT code, once with HSE06 and twice with dielectric-dependent PBE0, 6 runs (97 atoms): 186 to 723 s each on 16 vCPUs (AMD EPYC, Intel Xeon).", "melt and quench of the insulator on the channel with PET-MAD, 10 runs (218 atoms): 545 to 1,784 s each on 16 vCPUs (AMD EPYC, Intel Xeon).", "r²SCAN relaxation of the stack in our DFT code, 10 runs (218 atoms): 170 to 434 s each on 16 vCPUs (AMD EPYC, Intel Xeon)."]}